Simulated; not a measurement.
{"formula": "Sr2RhPd3Ga4", "space_group": "P-4m2", "property": "orbital make-up of the electronic states", "method": {"name": "r²SCAN, with Löwdin's projections of the states", "program": "our DFT code", "known_error": "In our tests on 61 crystals, our DFT code and VASP agreed within 0.05 eV on a centre and 1 point on a share nine times in ten, but another choice of orbitals often changes a share by 10 to 60% of itself, and typically moves a centre by 0.1 eV, or by 0.3 for an early metal's d and 0.7 for a metal's p."}, "notes": ["Our DFT code projects the states on free atoms' orbitals, made orthogonal by Löwdin's method, and our own script averages over energy, so counts and shares are approximate.", "A shell's centre is the mean energy of the middle 80% of its filled states, over all its element's atoms, and its marks are the means around their 10% and 90% points. Its count includes its share of the bonds, so a formally empty shell has one too.", "Energies are from the Fermi level, and states are counted down to −12 eV, or −17 for Ga 4s and Ga 4p. A shell may have gaps between its marks, so its centre is a mean and needn't be a level. Weight in a distant band can pull a mark far out, and the centre too.", "Densities of states are of both spins, and are converged to about 5%, except beside narrow peaks and in dips. Those at the Fermi level are averaged over about 0.1 eV, so beside a steep edge they take in its tail.", "The rest of the states lies in shells that aren't named, such as most elements' outer s, or in no orbital, as between the atoms. Most metals' empty p shells aren't projected on, so their neighbours' counts and shares take in part of that weight.", "The empty d shell of Sr is projected on for the shares, and not for the counts.", "The d shell of Sr is wide enough to take in part of the neighbours' states, so its weight at the Fermi level can be too high."], "structure": {"cell": {"a": 4.334, "c": 10.424}, "sites": [["Sr", "2g", 0, 0.5, 0.2459], ["Rh", "1a", 0, 0, 0], ["Pd", "1b", 0.5, 0.5, 0], ["Pd", "2g", 0, 0.5, 0.6313], ["Ga", "1c", 0.5, 0.5, 0.5], ["Ga", "1d", 0, 0, 0.5], ["Ga", "2g", 0, 0.5, 0.8785]], "relaxed_in": "r²SCAN", "starting_structure": "a calculated one from the Alexandria database"}, "values": {"filled_shells": {"Rh 4d": {"electrons_per_atom": 8.5, "centre_eV": -2.39, "lower_mark_eV": -4.2, "upper_mark_eV": -1.4}, "Pd 4d": {"electrons_per_atom": 9.3, "centre_eV": -3.52, "lower_mark_eV": -4.7, "upper_mark_eV": -2.3}, "Ga 4s": {"electrons_per_atom": 1.3, "centre_eV": -6.49, "lower_mark_eV": -8.4, "upper_mark_eV": -1.6}, "Ga 4p": {"electrons_per_atom": 2.2, "centre_eV": -2.81, "lower_mark_eV": -5.7, "upper_mark_eV": -0.4}}, "states_at_the_fermi_level_per_eV_per_atom": 0.4, "mean_states_per_eV_per_atom_in_ranges_from_the_fermi_level": {"−1.5 to 0 eV": 0.38, "−0.3 to 0 eV": 0.4, "0 to 0.3 eV": 0.46, "0 to 1.5 eV": 0.48}, "shares_at_the_fermi_level_percent": {"Ga 4p": 48, "Sr 4d": 19, "Pd 4d": 13, "Rh 4d": 7, "Ga 4s": 6, "the rest": 7}, "states_at_the_fermi_level_per_eV_per_atom_of_its_element": {"Sr 4d": 0.38, "Rh 4d": 0.29, "Pd 4d": 0.18, "Ga 4s": 0.057, "Ga 4p": 0.48}}, "ground_state": {"method": "r²SCAN", "program": "our DFT code", "energy_above_hull_meV_per_atom": 17, "magnetic_order": "none"}, "notes_on_the_results": {"notes": ["Within 1.5 eV of the Fermi level the density of states, per eV and atom and averaged over about 0.1 eV, is highest (0.61) at +0.35 eV. Within 1.5 eV of the Fermi level it is lowest (0.34) at −1.00 eV."]}, "run_times": {"this_property": ["Our DFT code, r²SCAN single point with density of states, 2 runs (10 atoms, 256 k-points, 1,575-point k-mesh for the density of states): 32 to 33 s each on 16 vCPUs (AMD EPYC).", "Of these, the runs added for the analysis of the shells (methods run: r²SCAN) used 8.5 vCPU-minutes.", "Of these, the runs added for the analysis of the Fermi level (methods run: r²SCAN) used 8.8 vCPU-minutes.", "A calculation may also rest on runs that weren't added for it."]}}